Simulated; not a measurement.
{"formula": "Cd3ZnTe4", "space_group": "P-43m", "property": "Seebeck coefficient against doping and temperature", "of": {"carriers": "electrons"}, "method": {"name": "Boltzmann equation at a constant relaxation time, on HSE06's bands with spin–orbit coupling, as our own script fitted them to its levels and r²SCAN's", "program": "The DFT code and BoltzTraP2 26.3.1"}, "notes": ["BoltzTraP2 interpolated the bands from 58 k-points that symmetry leaves distinct, and misses further points near the edges by about 1 meV.", "Each mass is that of one parabolic band with as many electrons and the same conductivity or Seebeck coefficient.", "While one sign of carrier conducts, the coefficient depends on how the relaxation time changes with energy, and not on its length. The second set of values has scattering in proportion to the density of states, which in doped crystals missed measurements by more, nearly always falling short, and sometimes had the wrong sign.", "The highest power factor is sought among the dopings of 10¹⁷ to 10²¹ per cm³ that give the coefficient the carriers' own sign, and leave the Fermi level within 0.5 eV of the gap.", "Doping only moves the Fermi level in the static crystal's bands, which is crude at 10²¹ per cm³. Phonon drag and polarons are left out, and whether the crystal can be so doped or so heated isn't calculated.", "The remaining notes are on the crystal's structure and ground state.", "The gap in r²SCAN+rVV10 is typically 20 to 30% too narrow, by our tests.", "With spin–orbit coupling a gap in r²SCAN+rVV10 is usually too narrow, so it needn't be nearer the real one than the gap without."], "caution": "Some of these results are doubtful; see the notes after them.", "values": {"net_doping_per_cm3": [1e+18, 1e+19, 1e+20, 1e+21], "seebeck_coefficient_microvolt_per_K": {"300 K": [-209, -69, null, null], "600 K": [-298, -127, null, null], "900 K": [-355, -173, null, null]}, "seebeck_coefficient_with_scattering_by_density_of_states_microvolt_per_K": {"300 K": [-160, -37, null, null], "600 K": [-241, -77, null, null], "900 K": [-292, -113, null, null]}, "conductivity_over_relaxation_time_1e18_per_ohm_m_s": {"300 K": [0.25, 2.2, null, null], "600 K": [0.23, 2.1, null, null], "900 K": [0.21, 2.0, null, null]}, "undoped_seebeck_coefficient_microvolt_per_K": {"900 K": -510}, "undoped_seebeck_coefficient_with_scattering_by_density_of_states_microvolt_per_K": {"900 K": -782}, "undoped_conductivity_over_relaxation_time_1e18_per_ohm_m_s": {"900 K": 0.00069}, "undoped_carriers_of_each_sign_per_cm3": {"900 K": 2600000000000000.0}, "fermi_level_above_the_conduction_band_bottom_eV": {"300 K": [0.01, 0.15, null, null], "600 K": [-0.04, 0.13, null, null], "900 K": [-0.12, 0.1, null, null]}, "conductivity_mass_in_electron_masses": {"300 K": [0.11, 0.13, null, null], "600 K": [0.12, 0.13, null, null], "900 K": [0.13, 0.14, null, null]}, "seebeck_mass_in_electron_masses": {"300 K": [0.1, 0.11, null, null], "600 K": [0.11, 0.11, null, null], "900 K": [0.11, 0.12, null, null]}, "highest_power_factor_over_relaxation_time_1e10_W_per_m_K2_s": {"300 K": 1.3, "600 K": 3.4, "900 K": 6.2}, "doping_at_that_power_factor_per_cm3": {"300 K": 3e+18, "600 K": 9e+18, "900 K": 2e+19}, "seebeck_coefficient_at_that_power_factor_microvolt_per_K": {"300 K": -130, "600 K": -137, "900 K": -136}, "gap_of_these_bands_eV": 1.41}, "structure": {"cell": {"a": 6.406}, "sites": [["Cd", "3c", 0, 0.5, 0.5], ["Zn", "1a", 0, 0, 0], ["Te", "4e", 0.2393, 0.2393, 0.2393]], "relaxed_in": "r²SCAN+rVV10", "starting_structure": "an ordered model of a disordered alloy, made by putting other elements into a structure from the Materials Project or the Crystallography Open Database and relaxing it with the learned potential PET-OMat"}, "ground_state": {"method": "r²SCAN+rVV10", "program": "dft", "energy_above_hull_meV_per_atom": 8, "magnetic_order": "none"}, "notes_on_the_results": {"notes": ["The bands are r²SCAN's, corrected by a fit to HSE06's own levels at 34 k-points. Near the edges the fit misses a point that is left out of it by about 1 meV, on average.", "The bands have a gap of 1.41 eV, against a gap of 1.07 eV in r²SCAN with spin–orbit coupling.", "Within 0.3 eV of their bottom, the conduction bands have minima at Γ (one valley).", "The undoped values hang on the gap, and the coefficient above all on the assumption that electrons and holes have the same relaxation time. At 900 K they hold only for a perfect crystal, since a real one's defects can outnumber so few carriers. At 900 K the coefficient can be tens of μV/K off, since the sums count no state over 18 kT from the Fermi level. At 300 and 600 K the gap is too wide for the sums to give them.", "A null Seebeck coefficient at one doping is where the Fermi level would lie over 0.5 eV beyond the gap, which wasn't calculated."], "on_the_method": {"known_error": "In our only tests with gaps over 1 eV in r²SCAN, on three oxides and TiCoSb, whose gaps reach 2.2 eV, it fell short of all 14 measured coefficients, typically by a third."}}, "run_times": {"this_property": ["r²SCAN single point, 2 runs (8 atoms): 6 s (32 k-points) and 8 s (128 k-points) on 4 vCPUs (AMD EPYC).", "r²SCAN single point with band energies, 2 runs (8 atoms, 32 k-points): 8 s (bands at 19 k-points) and 8 s (bands at 8 k-points) on 4 vCPUs (AMD EPYC).", "r²SCAN+SOC single point with band energies, 4 runs (8 atoms, 32 k-points): from 16 s (bands at 4 k-points) to 24 s (bands at 14 k-points) on 4 vCPUs (AMD EPYC), summing to 78 s.", "r²SCAN+SOC single point with band energies, 2 runs (8 atoms, 32 k-points): 16 s (bands at 16 k-points) and 28 s (bands at 46 k-points) on 16 vCPUs (AMD EPYC).", "Gaussian-process model of a hybrid's correction to the bands, 3 runs: 1 to 2 s each on 4 vCPUs (AMD EPYC), summing to 5 s.", "HSE06+SOC single point with band energies, 3 runs (8 atoms, 3×3×3 k-mesh, light settings): from 1.8 min (bands at 12 k-points) to 3.4 min (bands at 9 k-points) on 32 vCPUs, summing to 8.5 min.", "BoltzTraP2, band interpolation and Boltzmann transport (8 atoms, 16 bands, 58 irreducible k-points): 6 s on 4 vCPUs (AMD EPYC).", "BoltzTraP2, band interpolation and search for valleys (8 atoms, 16 bands, 58 irreducible k-points): 5 s on 4 vCPUs (AMD EPYC).", "Together these used 4.8 vCPU-hours."]}}